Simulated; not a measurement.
{"formula": "ZnAlSbTe", "space_group": "R3m", "property": "lattice thermal conductivity", "of": {"temperature_K": 300}, "method": {"name": "the phonons' Boltzmann equation with three-phonon, four-phonon and isotope scattering, and wave-like tunnelling between branches, on forces from r²SCAN+rVV10", "program": "The DFT code, phono3py 4.13 and FourPhonon 1.3, with our own scripts for the force constants", "known_error": "In our test of r²SCAN near 300 K on 44 crystals that are bonded in three dimensions, it lay typically 13% above single crystals' measured values and 50% above polycrystals', and one in ten was off by a factor of 2."}, "notes": ["The crystal is taken as perfectly ordered, and any mixing of its elements on one kind of site, as in a solid solution, would usually lower the conductivity, and greatly if their masses differ widely.", "The conductivity is a mean over directions, for the perfect lattice as it is at 0 K, whether or not that survives to this temperature.", "The force constants were fitted to the forces in 150 randomly displaced supercells, with Born charges found by perturbation theory with r²SCAN.", "The strongest bonds set the cubic forces' share, which says little of a loosely held atom.", "The carriers' medians are weighted by the heat that each mode carries, and that of the free path needn't be the product of the other two. These medians follow whichever modes still carry the heat, so more scattering can raise them.", "Branches are counted from the lowest at each wavevector.", "The phonons' mesh has 3,249 wavevectors, and a listed mode's share of the heat is that of all its equivalent wavevectors together. The modes nearest Γ also stand for the longer waves that the mesh misses, so their shares, and those of the lowest frequencies, depend on the mesh. The four-phonon rates are sampled at random, so the lifetime and share of a mode that is scattered mostly that way can be far off.", "The grains' walls are taken to scatter every phonon. The values by axis within one grain have the bulk crystal's tunnelling.", "Wavevectors q are in the reciprocal axes of the conventional cell.", "The values leave out spin–orbit coupling.", "The remaining notes are on the crystal's structure and ground state.", "The gap in r²SCAN+rVV10 is typically 20 to 30% too narrow, by our tests.", "With spin–orbit coupling a gap in r²SCAN+rVV10 is usually too narrow, so it needn't be nearer the real one than the gap without."], "caution": "Some of these results are doubtful; see the notes after them.", "values": {"conductivity_W_per_m_K": 16, "conductivity_by_axis_W_per_m_K": {"a": 17, "b": 17, "c": 15}, "isotopically_pure_conductivity_W_per_m_K": 17, "conductivity_in_100_nm_grains_W_per_m_K": 7.2, "conductivity_by_axis_within_one_100_nm_grain_W_per_m_K": {"a": 7.9, "b": 7.9, "c": 5.8}, "frequency_below_which_heat_is_carried_in_100_nm_grains_cm-1": {"50%": 63, "90%": 107}, "percent_of_heat_by_the_lowest_three_branches_in_100_nm_grains": 58, "lattice_thermal_diffusivity_mm2_per_s": 12, "isochoric_heat_capacity_MJ_per_m3_K": 1.35, "heat_carriers": {"median_free_path_nm": 98, "median_speed_km_per_s": 2.1, "median_lifetime_ps": 46, "percent_of_heat_capacity_that_carries_half_the_heat": 1.8}, "frequency_below_which_heat_is_carried_cm-1": {"50%": 44, "90%": 84}, "percent_of_heat_by_frequency_cm-1": {"0 to 20": 18, "20 to 40": 28, "40 to 60": 22, "60 to 80": 18, "80 to 100": 8, "100 to 120": 2, "over 120": 4}, "percent_of_heat_by_branch": {"1": 25, "2": 28, "3": 20, "4": 12, "5": 11, "6": 2, "7 to 12": 2}, "modes_that_carry_the_most_heat": [{"branch": 2, "at": "q = (1/19, 0, 0)", "equivalent_wavevectors": 6, "frequency_cm-1": 11, "speed_km_per_s": 2.5, "lifetime_ps": 1300, "percent_of_heat": 5.3}, {"branch": 3, "at": "q = (1/19, 0, 0)", "equivalent_wavevectors": 6, "frequency_cm-1": 21, "speed_km_per_s": 4.4, "lifetime_ps": 290, "percent_of_heat": 3.7}, {"branch": 1, "at": "q = (1/19, 0, 0)", "equivalent_wavevectors": 6, "frequency_cm-1": 10, "speed_km_per_s": 2.4, "lifetime_ps": 620, "percent_of_heat": 2.4}, {"branch": 3, "at": "q = (0, 0, 1/3)", "equivalent_wavevectors": 2, "frequency_cm-1": 24, "speed_km_per_s": 4.6, "lifetime_ps": 350, "percent_of_heat": 2.1}, {"branch": 1, "at": "q = (1/19, 0, 1/3)", "equivalent_wavevectors": 6, "frequency_cm-1": 17, "speed_km_per_s": 2.5, "lifetime_ps": 470, "percent_of_heat": 1.9}, {"branch": 3, "at": "q = (1/19, 0, 1/3)", "equivalent_wavevectors": 6, "frequency_cm-1": 29, "speed_km_per_s": 4.0, "lifetime_ps": 180, "percent_of_heat": 1.9}, {"branch": 2, "at": "q = (1/19, 1/19, 1/3)", "equivalent_wavevectors": 12, "frequency_cm-1": 23, "speed_km_per_s": 2.4, "lifetime_ps": 300, "percent_of_heat": 1.8}, {"branch": 2, "at": "q = (1/19, 0, 1/3)", "equivalent_wavevectors": 6, "frequency_cm-1": 18, "speed_km_per_s": 2.5, "lifetime_ps": 440, "percent_of_heat": 1.8}], "heat_capacity_weighted_anharmonic_linewidth_percent_of_frequency": 0.67, "cubic_forces_at_classical_thermal_displacements_percent_of_harmonic": 19, "four_phonon_percent_of_heat_carrying_phonons_scattering": 16, "tunnelling_percent_of_conductivity": 0}, "structure": {"cell": {"a": 4.33, "c": 21.197}, "sites": [["Zn", "3a", 0, 0, 0], ["Al", "3a", 0, 0, 0.4969], ["Sb", "3a", 0, 0, 0.1229], ["Te", "3a", 0, 0, 0.6225]], "relaxed_in": "r²SCAN+rVV10", "starting_structure": "a calculated one from the Alexandria database"}, "ground_state": {"method": "r²SCAN+rVV10", "program": "dft", "energy_above_hull_meV_per_atom": 9, "magnetic_order": "none"}, "notes_on_the_results": {"notes": ["The conductivity would be 22% higher without four-phonon scattering, and 1% lower in the relaxation-time approximation.", "Our own correction for the longest sound waves, which phono3py's mesh samples poorly, gives 11% of the conductivity.", "By the fitted force constants, the lowest optical mode at Γ is 46 cm⁻¹, moving the atoms mostly perpendicular to c, with 47% of its kinetic energy on Sb, 26% on Te and 18% on Zn; and the lowest mode of the waves that double the cell, at q = (0, 0, 3/2), is 36 cm⁻¹, moving the atoms mostly perpendicular to c, with 62% of its kinetic energy on Te and 38% on Zn. Under 40 cm⁻¹ the fit can be off by tens of cm⁻¹, and can hide a weak instability.", "A separate calculation of its harmonic spectrum, by frozen waves, found no imaginary mode at its own wavevectors."]}, "run_times": {"this_property": ["Drawing of randomly displaced supercells: 1 s on 4 vCPUs (Intel Xeon).", "r²SCAN+rVV10 single point, 147 runs: from 6 s (16 atoms, 2×2×2 k-mesh) to 87 s (24 atoms, 12 k-points) on 4 vCPUs, summing to 56 min.", "r²SCAN+rVV10 single point, 7 runs: from 5 s (24 atoms, 12 k-points) to 9 s (32 atoms, 2×2×2 k-mesh) on 16 vCPUs, summing to 51 s.", "r²SCAN DFPT permittivity and Born charges with their ground state (4 atoms, 196 k-points, further k-points of its own for the field's response): 53 s on 4 vCPUs (AMD EPYC 9R45).", "phono3py and FourPhonon, phonon Boltzmann transport with three-phonon scattering and randomly sampled four-phonon processes, after a fit of force constants to given forces (4 atoms, 3,249 three-phonon q-points): 2.0 min on 16 vCPUs (AMD EPYC).", "Together these used 4.5 vCPU-hours."]}}